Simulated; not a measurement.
{"formula": "CaNi2Si", "space_group": "Pmmn", "property": "orbital make-up of the electronic states", "method": {"name": "r²SCAN, with Löwdin's projections of the states", "program": "our DFT code", "known_error": "In our tests on 61 crystals, our DFT code and VASP agreed within 0.05 eV on a centre and 1 point on a share nine times in ten, but another choice of orbitals often changes a share by 10 to 60% of itself, and typically moves a centre by 0.1 eV, or by 0.3 for an early metal's d and 0.7 for a metal's p."}, "notes": ["Our DFT code projects the states on free atoms' orbitals, made orthogonal by Löwdin's method, and our own script averages over energy, so counts and shares are approximate.", "A shell's centre is the mean energy of the middle 80% of its filled states, over all its element's atoms, and its marks are the means around their 10% and 90% points. Its count includes its share of the bonds, so a formally empty shell has one too.", "Energies are from the Fermi level, and states are counted down to −12 eV, or −17 for Si 3p. A shell may have gaps between its marks, so its centre is a mean and needn't be a level. Weight in a distant band can pull a mark far out, and the centre too.", "Densities of states are of both spins, and are converged to about 5%, except beside narrow peaks and in dips. Those at the Fermi level are averaged over about 0.1 eV, so beside a steep edge they take in its tail.", "The rest of the states lies in shells that aren't named, such as most elements' outer s, or in no orbital, as between the atoms. Most metals' empty p shells aren't projected on, so their neighbours' counts and shares take in part of that weight.", "The empty d shell of Ca is projected on for the shares, and not for the counts.", "The d shell of Ca is wide enough to take in part of the neighbours' states, so its weight at the Fermi level can be too high."], "structure": {"origin_choice": 2, "cell": {"a": 3.947, "b": 6.384, "c": 5.342}, "sites": [["Ca", "2a", 0.25, 0.25, 0.1231], ["Ni", "4e", 0.25, 0.062, 0.611], ["Si", "2b", 0.25, 0.75, 0.3927]], "relaxed_in": "r²SCAN", "starting_structure": "a calculated one from the Alexandria database"}, "values": {"filled_shells": {"Ni 3d": {"electrons_per_atom": 9.0, "centre_eV": -2.13, "lower_mark_eV": -3.8, "upper_mark_eV": -1.0}, "Si 3p": {"electrons_per_atom": 3.5, "centre_eV": -3.69, "lower_mark_eV": -5.7, "upper_mark_eV": -0.9}}, "states_at_the_fermi_level_per_eV_per_atom": 0.34, "mean_states_per_eV_per_atom_in_ranges_from_the_fermi_level": {"−1.5 to 0 eV": 1.06, "−0.3 to 0 eV": 0.33, "0 to 0.3 eV": 0.5, "0 to 1.5 eV": 0.55}, "shares_at_the_fermi_level_percent": {"Ni 3d": 47, "Si 3p": 21, "Ca 3d": 11, "the rest": 21}, "states_at_the_fermi_level_per_eV_per_atom_of_its_element": {"Ca 3d": 0.15, "Ni 3d": 0.32, "Si 3p": 0.28}}, "ground_state": {"method": "r²SCAN", "program": "our DFT code", "energy_above_hull_meV_per_atom": 0, "magnetic_order": "none"}, "notes_on_the_results": {"notes": ["Within 1.5 eV of the Fermi level the density of states, per eV and atom and averaged over about 0.1 eV, is highest (2.56) at −1.20 eV. It stays above half of that from −2.28 to −0.93 eV, which reaches beyond those 1.5 eV. Within 1.5 eV of the Fermi level it is lowest (0.33) at −0.10 eV."]}, "run_times": {"this_property": ["Our DFT code, r²SCAN single point with density of states, 2 runs (8 atoms, 378 k-points, 2,244-point k-mesh for the density of states): 19 to 23 s each on 16 vCPUs (AMD EPYC).", "Of these, the runs added for the analysis of the shells (methods run: r²SCAN) used 6.1 vCPU-minutes.", "Of these, the runs added for the analysis of the Fermi level (methods run: r²SCAN) used 5.1 vCPU-minutes.", "A calculation may also rest on runs that weren't added for it."]}}